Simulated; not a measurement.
{"formula": "RbLaCu2P2", "space_group": "P-3m1", "property": "relaxed structure and formation energy", "method": {"name": "r²SCAN", "program": "dft", "known_error": "On compounds other than oxides and halides in our tests, it missed measured formation enthalpies by 0.06 eV per atom and volumes by 1.6% on average. Its competing phases and elements may have used any of our builds. Put on one zero, their energies agreed within 0.13 meV per atom in nine of ten, but about one magnetic run in fifty ended in another state."}, "notes": ["A learned potential took the relaxation's first steps, and DFT finished it. No distortion of lower symmetry was looked for, except any that an order of spins or orbitals brings, so the crystal may be unstable against one.", "The hull is built from a list of measured and predicted phases of these elements, in the same method. Most of those were relaxed by a learned potential and then loosely by DFT, which in a few left the potential's cell as it was.", "In our tests the cohesive energies of 22 transition metals missed by 0.4 eV per atom on average, and a compound carries its elements' errors in proportion.", "The states at the Fermi level are averaged over about 0.1 eV.", "Our list of phases has no other structure of this formula, so none was compared."], "structure": {"cell": {"a": 4.093, "c": 9.278}, "sites": [["Rb", "1a", 0, 0, 0], ["La", "1b", 0, 0, 0.5], ["Cu", "2d", "1/3", "2/3", 0.2796], ["P", "2d", "1/3", "2/3", 0.7092]], "relaxed_in": "r²SCAN", "before_relaxation": {"source": "a calculated one from the Alexandria database", "space_group": "P-3m1", "cell": {"a": 4.115, "c": 9.312}, "sites": [["Rb", "1a", 0, 0, 0], ["La", "1b", 0, 0, 0.5], ["Cu", "2d", "1/3", "2/3", 0.2815], ["P", "2d", "1/3", "2/3", 0.7066]]}}, "values": {"formation_energy_eV_per_atom": -0.825, "energy_above_hull_meV_per_atom": 0, "cohesive_energy_eV_per_atom": 4.03, "band_gap_eV": 0.0, "states_at_fermi_level_per_eV_per_atom": 0.13, "unenhanced_sommerfeld_coefficient_mJ_per_K2_per_mol_of_atoms": 0.3, "density_g_per_cm3": 5.1, "volume_Å3_per_atom": 22.44, "magnetic_order": "none", "dimensions_of_bonding": 3, "is_polar": false, "nearest_neighbours_Å": {"Cu–P": 2.37, "La–P": 3.06, "Rb–Cu": 3.51}, "neighbours": {"Rb": "6 Cu at 3.51 Å, 6 P at 3.59 Å and 6 Rb at 4.09 Å", "La": "6 P at 3.06 Å and 6 Cu at 3.13 Å [LaP₆ octahedron, angles 84 to 96°]", "Cu": "3 P at 2.37 Å, 3 La at 3.13 Å and 3 Rb at 3.51 Å [CuP₃ trigonal plane]", "P": "3 Cu at 2.37 Å, 3 La at 3.06 Å and 3 Rb at 3.59 Å [PCu₃La₃Rb₃ tricapped trigonal prism]"}, "lowest_mixture_of_other_formulas": [{"formula": "RbCu2P", "space_group": "P2/m", "share_of_atoms": 0.667, "formation_energy_eV_per_atom": -0.31, "structure_is_from": "our own calculations"}, {"formula": "LaP", "space_group": "Fm-3m", "share_of_atoms": 0.333, "formation_energy_eV_per_atom": -1.823, "structure_is_from": "the Materials Project"}], "energy_above_that_mixture_meV_per_atom": -10}, "notes_on_the_results": {"notes": ["Through its 6 P, La shares edges with 6 La and 6 Cu, and corners with 6 Cu. Through its 3 P, Cu shares edges with 3 La, and corners with 3 La and 6 Cu (Cu–P–Cu 120°). That count leaves out Rb.", "The formation energy is relative to bcc Rb, double hcp La, fcc Cu and black P (measured enthalpies usually start from red P or else from white P, which lies higher).", "The relaxed crystal is itself among the listed phases, one from Alexandria.", "No lower state came from starting with parallel spins.", "It has no gap, as the valence and conduction bands overlap, by at least 0.31 eV."]}, "run_times": {"relaxation_and_ground_state": ["The learned potential PET-MAD, first guess at the structure, which DFT may not use (6 atoms): 11 s on 4 vCPUs (Intel Xeon).", "r²SCAN single point, 5 runs (6 atoms): from 4 s (72 k-points, spin-polarised) to 13 s (882 k-points) on 4 vCPUs (AMD EPYC), summing to 36 s.", "r²SCAN relaxation (6 atoms, 324 k-points, 5 steps): 8 s on 4 vCPUs (AMD EPYC).", "r²SCAN single point with band energies, 3 runs (6 atoms, 450 k-points): from 5 s (bands at 19 k-points) to 9 s (bands at 206 k-points) on 4 vCPUs (AMD EPYC), summing to 20 s.", "r²SCAN single point with band energies (6 atoms, 450 k-points, bands at 639 k-points): 7 s on 16 vCPUs (AMD EPYC).", "Together these used 6.9 vCPU-minutes."]}}